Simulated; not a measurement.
{"formula": "BiSb7Te12", "space_group": "C2/m", "property": "point defect", "of": {"defect": "interstitial Sb"}, "method": {"name": "r²SCAN+rVV10 supercell at one k-point, searched from several starting structures in PBEsol, corrected for its size, and set against HSE06's band edges", "program": "VASP 6.6.1, with our DFT code for the band edges and the permittivity, and pydefect 0.10.1 for the correction", "known_error": "This sort of defect wasn't checked systematically, but donors' levels deeper than 0.1 eV were 0.4 eV from measured ones on average, and anion vacancies' 0.6 eV; formation energies were 0.5 eV off for Schottky and Frenkel pairs, nearly all in halides, and a like calculation of neutral oxygen vacancies was 0.8 eV off."}, "notes": ["Only its likeliest places were calculated, so a lower one may have been missed. Only the nearest neighbours are listed, so longer bonds may be left out.", "The remaining notes are on the crystal's structure and ground state.", "The ground state's band edges weren't searched for again with spin–orbit coupling, so its gap with that may be too wide. The ground state's two gaps alone don't show whether spin–orbit coupling has inverted the bands.", "Without spin–orbit coupling, the gap in r²SCAN+rVV10 of a compound of Pb, Bi or Po can be far wider than the real one, as it is in PbTe and Bi₂Te₃.", "With spin–orbit coupling a gap in r²SCAN+rVV10 is usually too narrow, unless the bands are inverted, so it needn't be nearer the real one than the gap without."], "caution": "Some of these results are doubtful; see the notes after them.", "values": {"host_band_gap_eV": 0.48, "stable_charges": [3, 1], "further_charges_may_be_stable": true, "transition_levels": [{"charges": "+3/+1", "above_valence_band_eV": 0.35, "below_conduction_band_eV": 0.13}], "formation_energy_with_fermi_level_at_valence_band_top_eV": {"+3": 1.16, "+1": 1.87}, "formation_energy_with_fermi_level_in_mid_gap_eV": 1.88, "growth_for_these_energies": {"favours_the_defect": "most", "chemical_potentials_from_elements_at_0_K_eV": {"Sb": 0.0}, "in_equilibrium_with": ["elemental Sb"]}, "opposite_growth": {"chemical_potentials_from_elements_at_0_K_eV": {"Sb": -0.34}, "in_equilibrium_with": ["elemental Te", "solid BiSb₃Te₆ from the Materials Project"], "adds_to_formation_energy_eV": 0.34}}, "structure": {"cell": {"a": 14.898, "b": 17.192, "c": 11.474, "beta": 115.62}, "sites": [["Bi", "4i", 0.1035, 0, 0.8066], ["Sb", "4i", 0.3949, 0, 0.1879], ["Sb", "8j", 0.1004, 0.2498, 0.8055], ["Sb", "8j", 0.146, 0.375, 0.1919], ["Sb", "8j", 0.1477, 0.1257, 0.1908], ["Te", "2a", 0, 0, 0], ["Te", "2b", 0, 0.5, 0], ["Te", "4g", 0, 0.2499, 0], ["Te", "4i", 0.2198, 0, 0.6411], ["Te", "4i", 0.2852, 0, 0.3531], ["Te", "8j", 0.0341, 0.3754, 0.3547], ["Te", "8j", 0.0393, 0.1284, 0.3591], ["Te", "8j", 0.215, 0.2503, 0.6455], ["Te", "8j", 0.2491, 0.3741, -0.0004]], "relaxed_in": "r²SCAN+rVV10", "starting_structure": "an ordered model of a disordered alloy, made by putting other elements into a structure from the Materials Project or the Crystallography Open Database and relaxing it with the learned potential PET-OMat"}, "ground_state": {"method": "r²SCAN+rVV10", "program": "our DFT code", "energy_above_hull_meV_per_atom": 0, "magnetic_order": "none"}, "notes_on_the_results": {"notes": ["Charges from +3 to +1 were calculated, in a supercell of 80 atoms whose images lie 13.7 Å apart. There, at one mean-value k-point, away from Γ, VASP relaxed 13 defect structures with PBEsol, and then, with r²SCAN+rVV10, the best at each charge that the defect held. A relaxation stops, often at its first step in the second functional, once it is predicted to gain under 4 meV more in the first or 8 meV in the second, and that gain is counted. One that runs out of steps may have up to 50 meV left. The size correction (after Kumagai and Oba) uses a static permittivity of 24 to over 200 by axis, from our DFT code's perturbation theory with r²SCAN. That functional gives this crystal a direct gap of only 0.34 eV, so the permittivity is a rough one, from a coarse k-mesh that avoids the points of high symmetry.", "Aligned by the mean electrostatic potential, HSE06's valence-band top lies 0.12 eV below r²SCAN+rVV10's, and its conduction-band bottom 0.05 eV above r²SCAN+rVV10's, whose gap is 0.31 eV with the supercell's settings. These values leave out spin–orbit coupling, which narrows the ground state's gap by 0.14 eV. Unless it is said below, a deep level stays put while those edges move, so its depth changes by that edge's shift.", "The level (+3/+1) takes more than one electron at once (negative U), and there the charge +2 lies 0.12 eV higher by a hydrogen-like estimate.", "At a charge of +3, it has 6 Te at 3.02 Å and 2 Bi at 3.55 Å. At a charge of +1, it has 5 Te at 2.86 to 3.30 Å and 1 Bi at 2.96 Å.", "No run was made at a negative charge, since the search stops where PBEsol shows no level of the defect's own for more electrons, so such a state isn't ruled out. The search stops at a charge of +3, though the defect has more electrons to lose. So a level may be missing, and the formation energy too high where the Fermi level is low.", "No charge more negative than +1 was calculated. The defect may rearrange again to take more carriers, so which of those are stable isn't known.", "These numbers aren't settled, and are only for information. With the Fermi level at the valence-band top, the formation energy came out at 2.35 eV at a charge of 0. Counted from the valence-band top, the runs put the level (+1/0) at 0.48 eV."]}, "run_times": {"this_property": ["Our DFT code, r²SCAN single point (40 atoms, 8 k-points): 31 s on 4 vCPUs (Intel Xeon).", "Our DFT code, r²SCAN single point (40 atoms, 36 k-points): 30 s on 16 vCPUs (AMD EPYC).", "Our DFT code, r²SCAN single point with band energies, 4 runs (40 atoms, 3×3×3 k-mesh): from 37 s (bands at 30 k-points) to 77 s (bands at 59 k-points) on 16 vCPUs (AMD EPYC), summing to 3.2 min.", "Our DFT code, r²SCAN single point with band energies (40 atoms, 18 k-points, bands at 4 k-points): 75 s on 4 vCPUs (Intel Xeon 6975P-C).", "Our DFT code, HSE06 single point with band energies (40 atoms, 4 k-points, bands at 5 k-points): 10 min on 32 vCPUs (AMD EPYC).", "Our DFT code, r²SCAN DFPT permittivity and Born charges with their ground state (40 atoms, 9 k-points): 3.4 min on one H100 GPU.", "Our DFT code, r²SCAN DFPT Γ-point phonons with their ground state (40 atoms, 9 k-points): 11 s on one H100 GPU.", "pydefect, finite-size charge corrections, 15 runs: 3 to 4 s each on 4 vCPUs (AMD EPYC), summing to 48 s.", "Its runs, timed or not, include those on the perfect crystal, and any on an element, but not those behind its hull of competing phases."]}}